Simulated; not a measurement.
{"material": "amorphous In₅₅Zn₃₉Ga₆ oxide", "family": "amorphous oxide semiconductors", "design": {"base": "In", "second": "Ga", "second_percent": 6, "third": "Zn", "third_percent": 39, "fourth": null, "fourth_percent": 0}, "nominal_atomic_percent": {"Ga": 2.6, "In": 23.86, "O": 56.62, "Zn": 16.92}, "method": "One cell of this glass, which learned potentials quenched from the melt and DFT then relaxed. One cell's values scatter about the glass's. Springs kept the hot anions from pairing. So fast a quench leaves more disorder than a real glass has, and the composition may really crystallise or unmix. VASP then calculated the cells in r²SCAN+rVV10 at one k-point, without spin. A cell counts as relaxed if no force is over 0.15 eV/Å. A learned potential proposes how the ions follow a strain or a field, and directions in which it slides are pinned. That can leave one cell's modulus a fifth too high. The moduli are Voigt's averages, an upper bound. Neighbours are counted within 1.32 times the cation's usual distance to its three nearest anions, and their means are over the cations. The mean bond length averages each kind of bond's median. The formation energy is from the elements' crystals and molecules, whose runs had their own cutoff and k-meshes, with no correction. The electrons' responses are plain r²SCAN's. ε∞ is from our DFT code, by perturbation theory on a 3×3×3 mesh, with the cells as VASP had relaxed them. The ions' part of κ is VASP's, with Born charges from a finite field at one k-point. The spectrum is VASP's, of independent electrons on a 3×3×3 mesh, with the empty bands raised by HSE06's shift. Tauc's line is fitted where α is 30,000 to 200,000 per cm, and no gap is given where it ends well below the cells' lowest transitions. The index is at 633 nm, from our DFT code's ε∞, with that spectrum's dispersion.", "check_against_measurements": {"summary": "Against measurements on dense films and bulk glasses of oxides and oxynitrides, this method's mean error, and its root-mean-square error in a change, were: density 1% low and 5% (45 cases); Young's modulus 18% low and 21% (29 cases); index 1% high and 3% (34 cases); dielectric constant κ 3% low and 37% (76 cases); Tauc gap 13% low and 23% (31 cases, and 1 with no value). Over amorphous materials of all sorts, they were 1% high and 2% for 50 bond lengths, and 1% high and 13% for 53 coordination numbers. No formation energy or thermal conductivity was compared. Those cases had ε∞ from VASP's finite field at one k-point, so the index and κ with our DFT code's ε∞ haven't been compared with measurements.", "properties": {"density": {"bar": "met", "least_change_taken_as_resolved": "12%"}, "Young's modulus": {"bar": "missed, with an error in a change of 21% (23% among films), against a bar of 11% and 64% for predicting no change", "least_change_taken_as_resolved": "26%"}, "refractive index": {"bar": "missed, with an error in a change of 4.1% among films, against a bar of 3.5% and 19% for predicting no change", "least_change_taken_as_resolved": "7%"}, "dielectric constant κ": {"bar": "missed, with an error in a change of 37% (45% among films), against a bar of 15% and 90% for predicting no change", "least_change_taken_as_resolved": "57%"}, "mean bond length": {"bar": "missed, with an error in a change of 2.7% among films, against a bar of 2% and 22% for predicting no change", "least_change_taken_as_resolved": "4%"}, "mean coordination number": {"bar": "missed, with an error in a change of 13% (15% among films), against a bar of 10% and 69% for predicting no change", "least_change_taken_as_resolved": "17%"}}}, "atoms_in_the_cell": {"Ga": 3, "In": 23, "O": 55, "Zn": 16}, "density_g_per_cm3": 6.244, "youngs_modulus_gpa": 103.252, "mean_coordination": 4.762, "mean_bond_length_angstrom": 2.066, "formation_energy_ev_per_atom": -1.696, "static_dielectric_constant": 13.893, "refractive_index": 2.209, "bulk_modulus_gpa": 102.245, "shear_modulus_gpa": 38.767, "electronic_dielectric_constant": 4.469, "hse06_gap_between_levels_at_gamma_ev": 1.946, "failures": [], "structure_from_the_learned_potential": {"cubic_cell_side_angstrom": 10.86, "positions_angstrom": {"Ga": [[5.568, 1.55, 6.817], [0.385, 9.031, 2.02], [3.122, 1.862, 2.346]], "In": [[6.65, 9.589, 10.222], [9.301, 7.191, 10.565], [2.899, 4.283, 0.084], [4.205, 6.238, 5.674], [6.93, 4.566, 5.679], [1.048, 0.295, 7.288], [3.649, 10.656, 4.716], [5.326, 3.885, 9.001], [1.866, 4.806, 3.872], [5.684, 6.492, 0.479], [6.757, 9.643, 6.306], [0.684, 1.516, 10.799], [1.496, 7.981, 5.307], [3.573, 0.831, 9.651], [8.969, 0.392, 1.358], [3.901, 9.112, 7.585], [6.53, 1.348, 3.637], [2.18, 3.453, 7.373], [9.47, 10.214, 4.553], [7.993, 3.726, 0.758], [8.31, 1.433, 9.058], [9.496, 4.816, 8.465], [1.231, 8.927, 10.088]], "O": [[2.873, 6.911, 4.079], [3.035, 9.595, 9.418], [4.604, 10.287, 2.902], [6.085, 6.328, 6.574], [2.116, 8.721, 1.336], [8.857, 7.102, 8.449], [1.019, 3.565, 0.062], [9.273, 5.058, 10.497], [2.947, 3.747, 2.345], [7.277, 0.78, 7.045], [6.909, 2.657, 10.029], [7.352, 10.291, 4.234], [9.935, 7.778, 1.601], [3.634, 6.095, 0.66], [5.768, 3.344, 7.082], [5.438, 5.055, 4.254], [6.396, 4.844, 1.6], [4.958, 2.133, 2.377], [7.498, 1.935, 1.863], [4.276, 2.747, 10.416], [10.824, 6.613, 5.134], [8.78, 5.121, 6.512], [0.023, 10.298, 0.647], [4.429, 0.523, 7.787], [4.856, 9.112, 5.693], [0.574, 4.842, 7.639], [5.079, 10.807, 0.028], [2.232, 0.927, 3.605], [2.016, 1.8, 6.245], [3.164, 4.656, 8.784], [0.647, 6.967, 9.869], [9.327, 2.771, 7.91], [6.003, 8.836, 8.244], [8.418, 10.273, 9.361], [7.259, 7.671, 10.637], [2.797, 7.28, 7.073], [0.246, 9.612, 8.363], [9.366, 4.368, 2.233], [0.938, 5.897, 2.349], [2.822, 4.621, 5.698], [5.557, 7.575, 2.292], [2.562, 0.939, 0.816], [6.153, 5.611, 9.507], [0.276, 9.155, 3.843], [5.075, 1.288, 5.098], [9.504, 1.877, 10.827], [2.228, 9.805, 6.073], [8.742, 8.909, 6.203], [9.866, 0.983, 3.177], [8.249, 6.398, 4.092], [0.196, 3.534, 4.462], [7.825, 2.778, 4.755], [7.423, 9.985, 1.325], [10.292, 0.73, 5.908], [1.661, 1.514, 8.948]], "Zn": [[0.817, 1.674, 4.656], [6.642, 6.303, 3.182], [9.377, 2.913, 3.457], [10.624, 4.795, 5.839], [10.846, 4.778, 1.039], [9.903, 6.362, 3.081], [8.785, 1.958, 6.246], [3.595, 10.046, 1.319], [5.82, 1.689, 0.634], [2.727, 7.005, 2.093], [6.804, 6.978, 8.31], [9.317, 9.028, 8.113], [4.946, 4.066, 2.681], [1.797, 6.233, 8.437], [6.279, 9.291, 2.712], [8.916, 7.007, 5.806]]}}, "structure_relaxed_by_dft": {"cubic_cell_side_angstrom": 10.829, "positions_angstrom": {"Ga": [[5.563, 1.571, 6.793], [0.39, 8.976, 2.03], [3.114, 1.852, 2.332]], "In": [[6.635, 9.557, 10.209], [9.277, 7.181, 10.535], [2.889, 4.274, 0.073], [4.186, 6.202, 5.672], [6.937, 4.589, 5.603], [1.032, 0.299, 7.263], [3.621, 10.652, 4.734], [5.313, 3.878, 8.958], [1.86, 4.789, 3.848], [5.651, 6.476, 0.442], [6.735, 9.62, 6.303], [0.677, 1.511, 10.763], [1.478, 7.949, 5.304], [3.565, 0.824, 9.625], [8.959, 0.386, 1.356], [3.886, 9.07, 7.568], [6.504, 1.327, 3.61], [2.168, 3.421, 7.349], [9.436, 10.177, 4.545], [7.984, 3.723, 0.758], [8.291, 1.414, 9.027], [9.469, 4.773, 8.455], [1.245, 8.895, 10.085]], "O": [[2.873, 6.902, 4.088], [3.055, 9.545, 9.412], [4.589, 10.281, 2.921], [6.085, 6.344, 6.519], [2.127, 8.692, 1.344], [8.839, 7.083, 8.422], [1.012, 3.551, 0.073], [9.244, 5.052, 10.474], [2.938, 3.743, 2.321], [7.267, 0.777, 7.043], [6.906, 2.673, 9.982], [7.328, 10.255, 4.229], [9.878, 7.74, 1.622], [3.603, 6.111, 0.596], [5.805, 3.366, 7.044], [5.393, 5.049, 4.231], [6.374, 4.846, 1.575], [4.952, 2.126, 2.358], [7.5, 1.941, 1.863], [4.268, 2.741, 10.38], [10.768, 6.588, 5.109], [8.757, 5.079, 6.512], [0.023, 10.259, 0.653], [4.408, 0.535, 7.756], [4.839, 9.102, 5.679], [0.573, 4.817, 7.629], [5.077, 10.787, 0.028], [2.211, 0.905, 3.577], [2.016, 1.779, 6.197], [3.162, 4.633, 8.742], [0.634, 6.939, 9.864], [9.352, 2.731, 7.896], [5.985, 8.819, 8.239], [8.412, 10.232, 9.364], [7.245, 7.649, 10.646], [2.789, 7.248, 7.061], [0.262, 9.585, 8.364], [9.346, 4.391, 2.233], [0.957, 5.905, 2.343], [2.806, 4.589, 5.676], [5.46, 7.562, 2.258], [2.552, 0.93, 0.794], [6.127, 5.614, 9.446], [0.274, 9.124, 3.853], [5.057, 1.309, 5.075], [9.473, 1.883, 10.799], [2.211, 9.764, 6.077], [8.717, 8.879, 6.19], [9.857, 0.98, 3.178], [8.164, 6.309, 4.126], [0.198, 3.519, 4.436], [7.793, 2.769, 4.73], [7.397, 9.964, 1.345], [10.25, 0.715, 5.902], [1.657, 1.512, 8.913]], "Zn": [[0.785, 1.647, 4.613], [6.579, 6.315, 3.158], [9.342, 2.916, 3.438], [10.595, 4.764, 5.825], [0.006, 4.814, 1.025], [9.846, 6.313, 3.095], [8.767, 1.976, 6.218], [3.599, 10.022, 1.326], [5.814, 1.704, 0.617], [2.806, 6.998, 2.112], [6.797, 6.967, 8.251], [9.308, 9.0, 8.092], [4.935, 4.051, 2.666], [1.785, 6.211, 8.417], [6.242, 9.256, 2.717], [8.874, 6.976, 5.825]]}}, "run_times": ["r²SCAN response to a field in our DFT code, 4 runs (97 to 99 atoms): 29 to 31 s each on one H100."]}